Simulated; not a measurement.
{"series": "On fluorinated bixbyite Y₂O₃(111), with 3.1 F per nm², one Y atom takes one OCH₃ after another", "what_changes": "their number", "about": "These values are gathered from the members' own records, and the series may have further members that aren't given here. A pair of members is compared in the methods that have both. The methods disagree on it if two put it in opposite orders, each by more than any stated margin, and it's otherwise too close to tell if one is within that margin. Signs are counted likewise. A percentage is null where the mean size is within the margin. Agreement between methods doesn't show that they're right.", "quantities": [{"quantity": "the energy to take up the last ligand from its acid, in eV", "methods_and_checks": ["A model of a step in thermal atomic layer etching. Materials and reagents are varied systematically, so this pair needn't be a known or workable etch. Each value is the energy of its equation's right side less the left, so a large positive one is a very unfavourable step. What isn't in square brackets is a gas. Each gas is the one written molecule, though some would condense or form dimers, as those of Al and Ga do strongly. Plane-wave PAW DFT, with no zero-point terms. Learned potentials proposed the structures, r²SCAN+rVV10 converged them, and any other method is a single point on those. RPBE has no dispersion term, so can put a state that dispersion binds, as it does a large adsorbed molecule, far too high. This sort missed our check against the temperatures at which chlorosilanes and TiCl₄ begin to etch fluoride powders, which tests only an order. Over 17 cases, the energy of an atom's whole removal from one flat face in r²SCAN+rVV10 put 28 of 38 like pairs (74%) in the measured order, where the mark was 75% and chance gives 50%. Those cases rest on seven slabs, and no other ligand or sort of surface was tested. With two or more ligands on the atom, one search alone can miss a far lower form. "], "members": [{"member": "1", "note": "[surface] + CH₃OH → [Y with 1 OCH₃] + HF.", "r²SCAN+rVV10": 0.56, "HSE06-D3(BJ)": 0.47, "rev-vdW-DF2": 0.51, "RPBE": 0.74, "ωB97M-V": 0.51}, {"member": "2", "note": "[Y with 1 OCH₃] + CH₃OH → [Y with 2 OCH₃] + HF.", "r²SCAN+rVV10": 0.57, "HSE06-D3(BJ)": 0.48, "rev-vdW-DF2": 0.52, "RPBE": 0.79, "ωB97M-V": 0.52}, {"member": "3", "note": "[Y with 2 OCH₃] + CH₃OH → [Y with 3 OCH₃] + HF.", "r²SCAN+rVV10": 0.59, "HSE06-D3(BJ)": 0.49, "rev-vdW-DF2": 0.53, "RPBE": 0.82, "ωB97M-V": 0.53}], "agreement": {"margin": 0.03, "all methods but RPBE": {"on_each_member's_sign": {"agree": 3, "disagree": 0}, "on_each_pair's_order": {"agree": 0, "disagree": 0, "too_close_to_tell": 3}}, "all methods": {"on_each_member's_sign": {"agree": 3, "disagree": 0}, "on_each_pair's_order": {"agree": 0, "disagree": 0, "too_close_to_tell": 3}}, "HSE06-D3(BJ) against r²SCAN+rVV10": {"on_each_member's_sign": {"agree": 3, "disagree": 0}, "on_each_pair's_order": {"agree": 0, "disagree": 0, "too_close_to_tell": 3}, "mean_difference": -0.0933, "mean_absolute_difference_as_percent_of_the_mean_size": 16.3, "mean_absolute_difference_in_changes_between_members_as_percent_of_their_mean_size": null}, "rev-vdW-DF2 against r²SCAN+rVV10": {"on_each_member's_sign": {"agree": 3, "disagree": 0}, "on_each_pair's_order": {"agree": 0, "disagree": 0, "too_close_to_tell": 3}, "mean_difference": -0.0533, "mean_absolute_difference_as_percent_of_the_mean_size": 9.3, "mean_absolute_difference_in_changes_between_members_as_percent_of_their_mean_size": null}, "ωB97M-V against r²SCAN+rVV10": {"on_each_member's_sign": {"agree": 3, "disagree": 0}, "on_each_pair's_order": {"agree": 0, "disagree": 0, "too_close_to_tell": 3}, "mean_difference": -0.0533, "mean_absolute_difference_as_percent_of_the_mean_size": 9.3, "mean_absolute_difference_in_changes_between_members_as_percent_of_their_mean_size": null}, "RPBE against r²SCAN+rVV10": {"on_each_member's_sign": {"agree": 3, "disagree": 0}, "on_each_pair's_order": {"agree": 0, "disagree": 0, "too_close_to_tell": 3}, "mean_difference": 0.21, "mean_absolute_difference_as_percent_of_the_mean_size": 36.6, "mean_absolute_difference_in_changes_between_members_as_percent_of_their_mean_size": null}}}, {"quantity": "the energy for the atom to leave with its ligands, in eV", "methods_and_checks": ["A model of a step in thermal atomic layer etching. Materials and reagents are varied systematically, so this pair needn't be a known or workable etch. Each value is the energy of its equation's right side less the left, so a large positive one is a very unfavourable step. What isn't in square brackets is a gas. Each gas is the one written molecule, though some would condense or form dimers, as those of Al and Ga do strongly. Plane-wave PAW DFT, with no zero-point terms. Learned potentials proposed the structures, r²SCAN+rVV10 converged them, and any other method is a single point on those. RPBE has no dispersion term, so can put a state that dispersion binds, as it does a large adsorbed molecule, far too high. This sort missed our check against the temperatures at which chlorosilanes and TiCl₄ begin to etch fluoride powders, which tests only an order. Over 17 cases, the energy of an atom's whole removal from one flat face in r²SCAN+rVV10 put 28 of 38 like pairs (74%) in the measured order, where the mark was 75% and chance gives 50%. Those cases rest on seven slabs, and no other ligand or sort of surface was tested. With two or more ligands on the atom, one search alone can miss a far lower form. "], "members": [{"member": "1", "note": "[Y with 1 OCH₃] → [vacancy] + YF₂(OCH₃).", "r²SCAN+rVV10": 8.57, "HSE06-D3(BJ)": 8.37, "rev-vdW-DF2": 7.7, "RPBE": 5.69, "ωB97M-V": 8.87}, {"member": "2", "note": "[Y with 2 OCH₃] → [vacancy] + YF(OCH₃)₂.", "r²SCAN+rVV10": 8.59, "HSE06-D3(BJ)": 8.45, "rev-vdW-DF2": 7.75, "RPBE": 5.52, "ωB97M-V": 8.94}, {"member": "3", "note": "[Y with 3 OCH₃] → [vacancy] + Y(OCH₃)₃.", "r²SCAN+rVV10": 8.62, "HSE06-D3(BJ)": 8.54, "rev-vdW-DF2": 7.81, "RPBE": 5.35, "ωB97M-V": 9.01}], "agreement": {"margin": 0.03, "all methods but RPBE": {"on_each_member's_sign": {"agree": 3, "disagree": 0}, "on_each_pair's_order": {"agree": 1, "disagree": 0, "too_close_to_tell": 2}}, "all methods": {"on_each_member's_sign": {"agree": 3, "disagree": 0}, "on_each_pair's_order": {"agree": 0, "disagree": 3}}, "HSE06-D3(BJ) against r²SCAN+rVV10": {"on_each_member's_sign": {"agree": 3, "disagree": 0}, "on_each_pair's_order": {"agree": 1, "disagree": 0, "too_close_to_tell": 2}, "mean_difference": -0.14, "mean_absolute_difference_as_percent_of_the_mean_size": 1.6, "mean_absolute_difference_in_changes_between_members_as_percent_of_their_mean_size": 240.0}, "rev-vdW-DF2 against r²SCAN+rVV10": {"on_each_member's_sign": {"agree": 3, "disagree": 0}, "on_each_pair's_order": {"agree": 1, "disagree": 0, "too_close_to_tell": 2}, "mean_difference": -0.84, "mean_absolute_difference_as_percent_of_the_mean_size": 9.8, "mean_absolute_difference_in_changes_between_members_as_percent_of_their_mean_size": 120.0}, "ωB97M-V against r²SCAN+rVV10": {"on_each_member's_sign": {"agree": 3, "disagree": 0}, "on_each_pair's_order": {"agree": 1, "disagree": 0, "too_close_to_tell": 2}, "mean_difference": 0.347, "mean_absolute_difference_as_percent_of_the_mean_size": 4.0, "mean_absolute_difference_in_changes_between_members_as_percent_of_their_mean_size": 180.0}, "RPBE against r²SCAN+rVV10": {"on_each_member's_sign": {"agree": 3, "disagree": 0}, "on_each_pair's_order": {"agree": 0, "disagree": 1, "too_close_to_tell": 2}, "mean_difference": -3.07, "mean_absolute_difference_as_percent_of_the_mean_size": 35.8, "mean_absolute_difference_in_changes_between_members_as_percent_of_their_mean_size": 780.0}}}, {"quantity": "the energy of the whole removal from this site, in eV", "methods_and_checks": ["A model of a step in thermal atomic layer etching. Materials and reagents are varied systematically, so this pair needn't be a known or workable etch. Each value is the energy of its equation's right side less the left, so a large positive one is a very unfavourable step. What isn't in square brackets is a gas. Each gas is the one written molecule, though some would condense or form dimers, as those of Al and Ga do strongly. Plane-wave PAW DFT, with no zero-point terms. Learned potentials proposed the structures, r²SCAN+rVV10 converged them, and any other method is a single point on those. RPBE has no dispersion term, so can put a state that dispersion binds, as it does a large adsorbed molecule, far too high. This sort missed our check against the temperatures at which chlorosilanes and TiCl₄ begin to etch fluoride powders, which tests only an order. Over 17 cases, the energy of an atom's whole removal from one flat face in r²SCAN+rVV10 put 28 of 38 like pairs (74%) in the measured order, where the mark was 75% and chance gives 50%. Those cases rest on seven slabs, and no other ligand or sort of surface was tested. With two or more ligands on the atom, one search alone can miss a far lower form. "], "members": [{"member": "1", "note": "[surface] + CH₃OH → [vacancy] + YF₂(OCH₃) + HF.", "r²SCAN+rVV10": 9.13, "HSE06-D3(BJ)": 8.83, "rev-vdW-DF2": 8.21, "RPBE": 6.43, "ωB97M-V": 9.39}, {"member": "2", "note": "[surface] + 2 CH₃OH → [vacancy] + YF(OCH₃)₂ + 2 HF.", "r²SCAN+rVV10": 9.72, "HSE06-D3(BJ)": 9.39, "rev-vdW-DF2": 8.77, "RPBE": 7.05, "ωB97M-V": 9.97}, {"member": "3", "note": "[surface] + 3 CH₃OH → [vacancy] + Y(OCH₃)₃ + 3 HF.", "r²SCAN+rVV10": 10.34, "HSE06-D3(BJ)": 9.97, "rev-vdW-DF2": 9.36, "RPBE": 7.7, "ωB97M-V": 10.57}], "agreement": {"margin": 0.03, "all methods but RPBE": {"on_each_member's_sign": {"agree": 3, "disagree": 0}, "on_each_pair's_order": {"agree": 3, "disagree": 0}}, "all methods": {"on_each_member's_sign": {"agree": 3, "disagree": 0}, "on_each_pair's_order": {"agree": 3, "disagree": 0}}, "HSE06-D3(BJ) against r²SCAN+rVV10": {"on_each_member's_sign": {"agree": 3, "disagree": 0}, "on_each_pair's_order": {"agree": 3, "disagree": 0}, "mean_difference": -0.333, "mean_absolute_difference_as_percent_of_the_mean_size": 3.4, "mean_absolute_difference_in_changes_between_members_as_percent_of_their_mean_size": 5.8}, "rev-vdW-DF2 against r²SCAN+rVV10": {"on_each_member's_sign": {"agree": 3, "disagree": 0}, "on_each_pair's_order": {"agree": 3, "disagree": 0}, "mean_difference": -0.95, "mean_absolute_difference_as_percent_of_the_mean_size": 9.8, "mean_absolute_difference_in_changes_between_members_as_percent_of_their_mean_size": 5.0}, "ωB97M-V against r²SCAN+rVV10": {"on_each_member's_sign": {"agree": 3, "disagree": 0}, "on_each_pair's_order": {"agree": 3, "disagree": 0}, "mean_difference": 0.247, "mean_absolute_difference_as_percent_of_the_mean_size": 2.5, "mean_absolute_difference_in_changes_between_members_as_percent_of_their_mean_size": 2.5}, "RPBE against r²SCAN+rVV10": {"on_each_member's_sign": {"agree": 3, "disagree": 0}, "on_each_pair's_order": {"agree": 3, "disagree": 0}, "mean_difference": -2.67, "mean_absolute_difference_as_percent_of_the_mean_size": 27.4, "mean_absolute_difference_in_changes_between_members_as_percent_of_their_mean_size": 5.0}}}, {"quantity": "the energy to take up the last ligand from another reagent, in eV", "methods_and_checks": ["A model of a step in thermal atomic layer etching. Materials and reagents are varied systematically, so this pair needn't be a known or workable etch. Each value is the energy of its equation's right side less the left, so a large positive one is a very unfavourable step. What isn't in square brackets is a gas. Each gas is the one written molecule, though some would condense or form dimers, as those of Al and Ga do strongly. Plane-wave PAW DFT, with no zero-point terms. Learned potentials proposed the structures, r²SCAN+rVV10 converged them, and any other method is a single point on those. RPBE has no dispersion term, so can put a state that dispersion binds, as it does a large adsorbed molecule, far too high. This sort missed our check against the temperatures at which chlorosilanes and TiCl₄ begin to etch fluoride powders, which tests only an order. Over 17 cases, the energy of an atom's whole removal from one flat face in r²SCAN+rVV10 put 28 of 38 like pairs (74%) in the measured order, where the mark was 75% and chance gives 50%. Those cases rest on seven slabs, and no other ligand or sort of surface was tested. With two or more ligands on the atom, one search alone can miss a far lower form. "], "members": [{"member": "1", "note": "[surface] + Si(CH₃)₃(OCH₃) → [Y with 1 OCH₃] + SiF(CH₃)₃.", "r²SCAN+rVV10": 0.02, "HSE06-D3(BJ)": -0.04, "rev-vdW-DF2": 0.0, "RPBE": 0.12, "ωB97M-V": 0.0}, {"member": "2", "note": "[Y with 1 OCH₃] + Si(CH₃)₃(OCH₃) → [Y with 2 OCH₃] + SiF(CH₃)₃.", "r²SCAN+rVV10": 0.02, "HSE06-D3(BJ)": -0.03, "rev-vdW-DF2": 0.01, "RPBE": 0.18, "ωB97M-V": 0.0}, {"member": "3", "note": "[Y with 2 OCH₃] + Si(CH₃)₃(OCH₃) → [Y with 3 OCH₃] + SiF(CH₃)₃.", "r²SCAN+rVV10": 0.04, "HSE06-D3(BJ)": -0.02, "rev-vdW-DF2": 0.03, "RPBE": 0.21, "ωB97M-V": 0.01}], "agreement": {"margin": 0.03, "all methods but RPBE": {"on_each_member's_sign": {"agree": 0, "disagree": 0, "too_close_to_tell": 3}, "on_each_pair's_order": {"agree": 0, "disagree": 0, "too_close_to_tell": 3}}, "all methods": {"on_each_member's_sign": {"agree": 0, "disagree": 1, "too_close_to_tell": 2}, "on_each_pair's_order": {"agree": 0, "disagree": 0, "too_close_to_tell": 3}}, "HSE06-D3(BJ) against r²SCAN+rVV10": {"on_each_member's_sign": {"agree": 0, "disagree": 0, "too_close_to_tell": 3}, "on_each_pair's_order": {"agree": 0, "disagree": 0, "too_close_to_tell": 3}, "mean_difference": -0.0567, "mean_absolute_difference_as_percent_of_the_mean_size": null, "mean_absolute_difference_in_changes_between_members_as_percent_of_their_mean_size": null}, "rev-vdW-DF2 against r²SCAN+rVV10": {"on_each_member's_sign": {"agree": 0, "disagree": 0, "too_close_to_tell": 3}, "on_each_pair's_order": {"agree": 0, "disagree": 0, "too_close_to_tell": 3}, "mean_difference": -0.0133, "mean_absolute_difference_as_percent_of_the_mean_size": null, "mean_absolute_difference_in_changes_between_members_as_percent_of_their_mean_size": null}, "ωB97M-V against r²SCAN+rVV10": {"on_each_member's_sign": {"agree": 0, "disagree": 0, "too_close_to_tell": 3}, "on_each_pair's_order": {"agree": 0, "disagree": 0, "too_close_to_tell": 3}, "mean_difference": -0.0233, "mean_absolute_difference_as_percent_of_the_mean_size": null, "mean_absolute_difference_in_changes_between_members_as_percent_of_their_mean_size": null}, "RPBE against r²SCAN+rVV10": {"on_each_member's_sign": {"agree": 1, "disagree": 0, "too_close_to_tell": 2}, "on_each_pair's_order": {"agree": 0, "disagree": 0, "too_close_to_tell": 3}, "mean_difference": 0.143, "mean_absolute_difference_as_percent_of_the_mean_size": null, "mean_absolute_difference_in_changes_between_members_as_percent_of_their_mean_size": null}}}, {"quantity": "the energy of the whole removal from this site by that reagent, in eV", "methods_and_checks": ["A model of a step in thermal atomic layer etching. Materials and reagents are varied systematically, so this pair needn't be a known or workable etch. Each value is the energy of its equation's right side less the left, so a large positive one is a very unfavourable step. What isn't in square brackets is a gas. Each gas is the one written molecule, though some would condense or form dimers, as those of Al and Ga do strongly. Plane-wave PAW DFT, with no zero-point terms. Learned potentials proposed the structures, r²SCAN+rVV10 converged them, and any other method is a single point on those. RPBE has no dispersion term, so can put a state that dispersion binds, as it does a large adsorbed molecule, far too high. This sort missed our check against the temperatures at which chlorosilanes and TiCl₄ begin to etch fluoride powders, which tests only an order. Over 17 cases, the energy of an atom's whole removal from one flat face in r²SCAN+rVV10 put 28 of 38 like pairs (74%) in the measured order, where the mark was 75% and chance gives 50%. Those cases rest on seven slabs, and no other ligand or sort of surface was tested. With two or more ligands on the atom, one search alone can miss a far lower form. "], "members": [{"member": "1", "note": "[surface] + Si(CH₃)₃(OCH₃) → [vacancy] + YF₂(OCH₃) + SiF(CH₃)₃.", "r²SCAN+rVV10": 8.58, "HSE06-D3(BJ)": 8.32, "rev-vdW-DF2": 7.7, "RPBE": 5.81, "ωB97M-V": 8.87}, {"member": "2", "note": "[surface] + 2 Si(CH₃)₃(OCH₃) → [vacancy] + YF(OCH₃)₂ + 2 SiF(CH₃)₃.", "r²SCAN+rVV10": 8.63, "HSE06-D3(BJ)": 8.37, "rev-vdW-DF2": 7.76, "RPBE": 5.82, "ωB97M-V": 8.93}, {"member": "3", "note": "[surface] + 3 Si(CH₃)₃(OCH₃) → [vacancy] + Y(OCH₃)₃ + 3 SiF(CH₃)₃.", "r²SCAN+rVV10": 8.7, "HSE06-D3(BJ)": 8.44, "rev-vdW-DF2": 7.85, "RPBE": 5.86, "ωB97M-V": 9.02}], "agreement": {"margin": 0.03, "all methods but RPBE": {"on_each_member's_sign": {"agree": 3, "disagree": 0}, "on_each_pair's_order": {"agree": 3, "disagree": 0}}, "all methods": {"on_each_member's_sign": {"agree": 3, "disagree": 0}, "on_each_pair's_order": {"agree": 2, "disagree": 0, "too_close_to_tell": 1}}, "HSE06-D3(BJ) against r²SCAN+rVV10": {"on_each_member's_sign": {"agree": 3, "disagree": 0}, "on_each_pair's_order": {"agree": 3, "disagree": 0}, "mean_difference": -0.26, "mean_absolute_difference_as_percent_of_the_mean_size": 3.0, "mean_absolute_difference_in_changes_between_members_as_percent_of_their_mean_size": 0.0}, "rev-vdW-DF2 against r²SCAN+rVV10": {"on_each_member's_sign": {"agree": 3, "disagree": 0}, "on_each_pair's_order": {"agree": 3, "disagree": 0}, "mean_difference": -0.867, "mean_absolute_difference_as_percent_of_the_mean_size": 10.0, "mean_absolute_difference_in_changes_between_members_as_percent_of_their_mean_size": 25.0}, "ωB97M-V against r²SCAN+rVV10": {"on_each_member's_sign": {"agree": 3, "disagree": 0}, "on_each_pair's_order": {"agree": 3, "disagree": 0}, "mean_difference": 0.303, "mean_absolute_difference_as_percent_of_the_mean_size": 3.5, "mean_absolute_difference_in_changes_between_members_as_percent_of_their_mean_size": 25.0}, "RPBE against r²SCAN+rVV10": {"on_each_member's_sign": {"agree": 3, "disagree": 0}, "on_each_pair's_order": {"agree": 2, "disagree": 0, "too_close_to_tell": 1}, "mean_difference": -2.81, "mean_absolute_difference_as_percent_of_the_mean_size": 32.5, "mean_absolute_difference_in_changes_between_members_as_percent_of_their_mean_size": 58.3}}}]}